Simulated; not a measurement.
{"formula": "LaScNi2As2", "space_group": "P-3m1", "property": "Bader charges", "method": {"name": "r²SCAN, with Bader's analysis of the density", "program": "our DFT code", "known_error": "In our tests on over 100 crystals, our DFT code's and VASP's mean charges of an element differed by 0.01 e in the median, and by about 0.3 e at most, in perchlorates, where our DFT code's match a calculation with all the electrons."}, "notes": ["A Bader charge is not an oxidation state: in a salt it's usually smaller, and in an alloy it also counts how the atoms share the space.", "Our own script averages the atoms' charges, and gives any maximum of the density on a bond between two like atoms of a non-metal or metalloid to those atoms.", "Electrons between the atoms, as in an electride, count as an atom's unless the density has a maximum there."], "structure": {"cell": {"a": 4.08, "c": 7.477}, "sites": [["La", "1a", 0, 0, 0], ["Sc", "1b", 0, 0, 0.5], ["Ni", "2d", "1/3", "2/3", 0.2965], ["As", "2d", "1/3", "2/3", 0.7238]], "relaxed_in": "r²SCAN", "starting_structure": "a calculated one from the Alexandria database"}, "values": {"mean_charges_e": {"La": 1.52, "Sc": 1.61, "Ni": -0.41, "As": -1.16}, "mean_basin_volumes_Å3": {"La": 21.6, "Sc": 10.6, "Ni": 15.3, "As": 22.4}}, "ground_state": {"method": "r²SCAN", "program": "our DFT code", "energy_above_hull_meV_per_atom": 47, "magnetic_order": "none"}, "run_times": {"this_property": ["Our DFT code, r²SCAN single point with Bader charges (6 atoms, 1,029 k-points): 23 s on 4 vCPUs (AMD EPYC)."]}}